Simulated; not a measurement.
{"conductor": "TiAl (L10)", "space_group": "P4/mmm (123)", "shape": "a free-standing (110) film with both faces ending in Al", "atoms_in_the_bare_cut's_repeat": "Al5Ti4", "nominal_thickness_nm_at_r²SCAN's_lattice": 1.27, "series": ["The (110) films of TiAl (L10) with both faces ending in Al", "Conductors' bare films of about 1.15 nm in thickness"], "about": "The ballistic conductance counts the channels that are open along the current, with the atoms at rest. It's the most that this perfect periodic structure could pass, with ideal contacts, and isn't a resistivity: a real line conducts far less once it's longer than a mean free path, and roughness can scatter its surface's states most.", "method": "Plane-wave PAW DFT in VASP, in r²SCAN, PBEsol and RPBE, at 450 eV, with the datasets Al and Ti_pv, about 15 Å of vacuum and no dipole correction. The structure is r²SCAN's, and in PBEsol and RPBE it's scaled evenly to that method's own bulk volume, without being relaxed again. The self-consistent run, which gives the work function, has a Gaussian smearing of 0.06 eV, and k-points that span 60 Å or more. In its fixed potential we took the bands and their slopes at 1576 k-points in r²SCAN, on a mesh that is 3 times as fine near the Fermi level. Our own script then continued each level linearly across its cell of that mesh, found the chemical potential at 300 K, and averaged the number of open channels over the electrons' energies. The bulk's values are calculated likewise, along the same direction. The nominal thickness is that of a layer that holds the conductor's atoms at the bulk's mean volume for an atom. The excess energy is at 0 K, over as much of the bulk crystal as its atoms make, with the rest as Al metal. That is a lower bound, as the conductor may form a richer compound before it can stand beside that element. 1 fΩ m² is 10⁻¹⁵ Ω m², and one quantum is 77.5 µS.", "structure_found_by": "It's a flat cut through the crystal. It keeps r²SCAN's bulk lattice along its plane, in the shortest repeat. PBEsol relaxed all its atoms, both as cut and from a shaken start with no symmetry. The shaken one ended no lower, to within 5 meV, so r²SCAN then relaxed the other. Longer repeats and other packings weren't searched, so it needn't be the lowest form, and a real film might reconstruct or break up. r²SCAN's relaxation has 0.1 eV of smearing, and k-points that span 40 Å or more. With those it also tried a start with parallel moments and one with mixed signs, and larger moments where a start didn't settle. No moment of 0.1 μB stayed that lowers the cell by 3 meV, so the final runs start with no spin.", "tests": "Our sums gave free electrons' exact conductance within 1% in one, two and three dimensions, but they can miscount at a node or a small gap, usually upwards, unless the mesh there is very fine. Several metals' bulk conductances are within about 1% of those that a second code, our DFT code, gave by another method, and CoSi's and CuAl2's within 3%. A finer mesh moved most tested bulks' by at most about 1%. In seven films, of Cu, Ru, Mo, NiAl, MoP, CoSi and NbAs, a cutoff of 600 eV, 5 Å more vacuum, denser k-points or a finer mesh for the bands moved r²SCAN's conductance by at most 1.1%, its excess energy by 0.4% and its work function by 0.03 eV (0.7%). ", "lab_check": "The conductance hasn't been checked against measurements. The work functions missed our check, on 24 clean faces of ten elements, in films of 1.5 nm or more, against Derry, Kern and Worth's recommended values (as arXiv:1902.07811 quotes them). On average r²SCAN's were 0.28 eV (5.9%) off, PBEsol's 0.20 eV (4.2%) and RPBE's 0.41 eV (8.7%), mostly too low, where our mark was 5%. Their changes between faces were 38 to 43% off, against a mark of 35%, though about 89% had the right sign.", "doubts": ["Its planes and directions are indexed in the four-atom, face-centred cell.", "Some of these results are doubtful; see the notes after them."], "results": {"r²SCAN": {"ballistic_conductance_along": {"[1-10]": {"in_quanta_of_2e2_over_h_per_nm_of_width": 10.4, "per_area_of_the_cross_section_per_fOhm_m2": 0.634, "the_bulk's_per_fOhm_m2": 0.841, "over_the_bulk's": 0.754, "quanta_with_the_chemical_potential_shifted_by_eV": {"-0.2": 11.8, "-0.1": 10.9, "+0.1": 11.1, "+0.2": 11.3}, "conductivity_over_the_bulk's_if_all_states_had_one_lifetime": 0.641}, "[001]": {"in_quanta_of_2e2_over_h_per_nm_of_width": 8.54, "per_area_of_the_cross_section_per_fOhm_m2": 0.523, "the_bulk's_per_fOhm_m2": 0.711, "over_the_bulk's": 0.735, "quanta_with_the_chemical_potential_shifted_by_eV": {"-0.2": 9.4, "-0.1": 9.37, "+0.1": 8.62, "+0.2": 9.86}, "conductivity_over_the_bulk's_if_all_states_had_one_lifetime": 0.607}}, "density_of_states_at_the_chemical_potential_per_eV_and_atom_of_the_conductor": 0.744, "the_bulk's_density_of_states": 0.778, "work_function_eV": 4.18, "excess_energy_eV_per_atom": 0.214, "excess_energy_per_nominal_surface_J_m2": 1.35}, "PBEsol": {"lengths_scaled_by": 0.9942, "ballistic_conductance_along": {"[1-10]": {"in_quanta_of_2e2_over_h_per_nm_of_width": 11.1, "per_area_of_the_cross_section_per_fOhm_m2": 0.681, "the_bulk's_per_fOhm_m2": 0.887, "over_the_bulk's": 0.768, "quanta_with_the_chemical_potential_shifted_by_eV": {"-0.2": 12.9, "-0.1": 11.7, "+0.1": 11.1, "+0.2": 12.1}, "conductivity_over_the_bulk's_if_all_states_had_one_lifetime": 0.658}, "[001]": {"in_quanta_of_2e2_over_h_per_nm_of_width": 8.68, "per_area_of_the_cross_section_per_fOhm_m2": 0.535, "the_bulk's_per_fOhm_m2": 0.742, "over_the_bulk's": 0.721, "quanta_with_the_chemical_potential_shifted_by_eV": {"-0.2": 9.76, "-0.1": 9.6, "+0.1": 8.13, "+0.2": 9.52}, "conductivity_over_the_bulk's_if_all_states_had_one_lifetime": 0.582}}, "density_of_states_at_the_chemical_potential_per_eV_and_atom_of_the_conductor": 0.819, "the_bulk's_density_of_states": 0.891, "work_function_eV": 4.17, "excess_energy_eV_per_atom": 0.22, "excess_energy_per_nominal_surface_J_m2": 1.41}, "RPBE": {"lengths_scaled_by": 1.0112, "ballistic_conductance_along": {"[1-10]": {"in_quanta_of_2e2_over_h_per_nm_of_width": 10.5, "per_area_of_the_cross_section_per_fOhm_m2": 0.637, "the_bulk's_per_fOhm_m2": 0.842, "over_the_bulk's": 0.757, "quanta_with_the_chemical_potential_shifted_by_eV": {"-0.2": 12.3, "-0.1": 11.1, "+0.1": 11.2, "+0.2": 11.5}, "conductivity_over_the_bulk's_if_all_states_had_one_lifetime": 0.636}, "[001]": {"in_quanta_of_2e2_over_h_per_nm_of_width": 8.53, "per_area_of_the_cross_section_per_fOhm_m2": 0.516, "the_bulk's_per_fOhm_m2": 0.716, "over_the_bulk's": 0.721, "quanta_with_the_chemical_potential_shifted_by_eV": {"-0.2": 9.54, "-0.1": 9.33, "+0.1": 8.53, "+0.2": 9.92}, "conductivity_over_the_bulk's_if_all_states_had_one_lifetime": 0.596}}, "density_of_states_at_the_chemical_potential_per_eV_and_atom_of_the_conductor": 0.872, "the_bulk's_density_of_states": 0.905, "work_function_eV": 4.05, "excess_energy_eV_per_atom": 0.185, "excess_energy_per_nominal_surface_J_m2": 1.14}}, "agreement_on_the_conductance_per_area": {"[1-10]": {"range_across_methods_as_percent_of_their_mean": 7, "it_is": "below the bulk's in every method"}, "[001]": {"range_across_methods_as_percent_of_their_mean": 3, "it_is": "below the bulk's in every method"}}, "structure_in_r²SCAN": {"repeat_A": [[2.8119, 0.0, 0.0], [0.0, 4.0631, 0.0]], "currents'_directions": {"[1-10]": [1.0, 0.0, 0.0], "[001]": [0.0, -1.0, 0.0]}, "atoms_A": [["Al", 0.0, 0.0, 7.587], ["Ti", 1.406, 2.032, 8.879], ["Al", 0.0, 0.0, 10.299], ["Ti", 1.406, 2.032, 11.72], ["Al", 0.0, 0.0, 13.1], ["Ti", 1.406, 2.032, 14.48], ["Al", 0.0, 0.0, 15.901], ["Ti", 1.406, 2.032, 17.321], ["Al", 0.0, 0.0, 18.613]]}, "notes_on_the_results": {"doubts": ["A start with moments didn't settle or gave no result, so a lower magnetic state may be missed."]}, "run_times": ["r²SCAN relaxation of a bulk crystal, in VASP, 3 runs (1 to 2 atoms): 12 to 28 s each on 16 vCPUs (AMD EPYC).", "r²SCAN bands of a bulk crystal, in VASP (2 atoms): 629 s on 16 vCPUs (Intel Xeon).", "PBEsol relaxation of a bulk crystal, in VASP, 4 runs (1 to 2 atoms): 6 to 22 s each on 16 vCPUs (AMD EPYC).", "PBEsol bands of a bulk crystal, in VASP (2 atoms): 284 s on 16 vCPUs (AMD EPYC).", "RPBE relaxation of a bulk crystal, in VASP, 4 runs (1 to 2 atoms): 6 to 23 s each on 16 vCPUs (AMD EPYC).", "RPBE bands of a bulk crystal, in VASP (2 atoms): 62 s on 16 vCPUs (AMD EPYC).", "PBEsol relaxation of a film, in VASP, 2 runs (9 atoms): 99 to 259 s each on 16 vCPUs (AMD EPYC).", "r²SCAN relaxation of a film, in VASP (9 atoms): 455 s on 16 vCPUs (Intel Xeon).", "r²SCAN single point of a film, in VASP, 3 runs (9 atoms): 1,077 to 8,110 s each on 16 vCPUs (AMD EPYC, Intel Xeon).", "r²SCAN bands of a film, in VASP (9 atoms): 3,865 s on 16 vCPUs (Intel Xeon).", "r²SCAN single point of a bulk crystal, in VASP, 2 runs (1 to 2 atoms): 20 to 128 s each on 16 vCPUs (AMD EPYC).", "PBEsol bands of a film, in VASP (9 atoms): 1,532 s on 16 vCPUs (Intel Xeon).", "PBEsol single point of a bulk crystal, in VASP, 2 runs (1 to 2 atoms): 5 to 34 s each on 16 vCPUs (AMD EPYC).", "RPBE bands of a film, in VASP (9 atoms): 1,889 s on 16 vCPUs (Intel Xeon).", "RPBE single point of a bulk crystal, in VASP, 2 runs (1 to 2 atoms): 36 to 37 s each on 16 vCPUs (AMD EPYC)."]}